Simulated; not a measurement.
{"formula": "VCo2Ni", "space_group": "R-3m", "property": "Bader charges", "method": {"name": "r²SCAN, with Bader's analysis of the density", "program": "our DFT code", "known_error": "In our tests on over 100 crystals, our DFT code's and VASP's mean charges of an element differed by 0.01 e in the median, and by about 0.3 e at most, in perchlorates, where our DFT code's match a calculation with all the electrons."}, "notes": ["A Bader charge is not an oxidation state: in a salt it's usually smaller, and in an alloy it also counts how the atoms share the space.", "Our own script averages the atoms' charges, and gives any maximum of the density on a bond between two like atoms of a non-metal or metalloid to those atoms.", "Electrons between the atoms, as in an electride, count as an atom's unless the density has a maximum there.", "The remaining notes are on the crystal's structure and ground state.", "r²SCAN puts the magnetic metals Cr, Fe and Co too low in energy beside many of their compounds, so one that has been made can seem unstable, most of all where that element is among its competing phases.", "r²SCAN can give a metal moments that are too large, or that the real one lacks, and can choose the wrong order."], "values": {"mean_charges_e": {"V": 1.12, "Co": -0.36, "Ni": -0.4}, "mean_basin_volumes_Å3": {"V": 9.1, "Co": 11.4, "Ni": 11.6}}, "structure": {"cell": {"a": 4.981, "c": 18.209}, "sites": [["V", "3a", 0, 0, 0], ["V", "6c", 0, 0, 0.2159], ["Co", "18h", 0.1628, 0.8372, 0.5559], ["Ni", "9e", 0.5, 0, 0]], "relaxed_in": "r²SCAN", "starting_structure": "a calculated one from the Materials Project"}, "ground_state": {"method": "r²SCAN", "program": "our DFT code", "energy_above_hull_meV_per_atom": 14, "magnetic_order": "ferrimagnetic"}, "run_times": {"this_property": ["Our DFT code, r²SCAN single point with Bader charges (12 atoms, 700 k-points, spin-polarised): 44 s on 16 vCPUs (AMD EPYC)."]}}